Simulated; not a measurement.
{"material": "A free film of polar orthorhombic (Pca2₁) ZrO2 with (001) faces, 6 layers of cations thick, at its crystal's own lattice, with 1 × (O replaced by NH) on each face of the cell", "series": ["A free film of polar orthorhombic (Pca2₁) ZrO2 with (001) faces, 6 layers of cations thick, at its crystal's own lattice, with both faces ended alike. What changes is the ending.", "A free film of a compound in the phase polar orthorhombic (Pca2₁) with (001) faces, 6 layers of cations thick, at its crystal's own lattice, with 1 × (O replaced by NH) on each face of the cell. What changes is the compound.", "A free film of ZrO2 with faces that come from the fluorite cube's {100}, 6 layers of cations thick, at its crystal's own lattice, with 1 × (O replaced by NH) on each face of the cell. What changes is the phase and its face.", "A free film of polar orthorhombic (Pca2₁) ZrO2 with (001) faces, 6 layers of cations thick, at its crystal's own lattice, with n × (O replaced by NH) on each face of the cell. What changes is the number n."], "method": "Plane-wave PAW DFT in VASP 6.6.1, with static nuclei and a 600 eV cutoff, on a neutral periodic film of Zr12O22N2H2 with 14 Å of vacuum and a dipole correction. It was cut from the crystal's r²SCAN+rVV10 structure (indexed on a cell of 5.273, 5.062 and 5.085 Å at 90.0°, 90.0° and 90.0°), with a face of 5.062 × 5.273 Å at 90.0°. Energies are on a 2×2 k-mesh that is shifted off Γ. Levels are on a 2×2 one with Γ, which can miss a band's edge, and so are HSE06's energies, as differences from r²SCAN+rVV10's. One-shot HSE06 is HSE06's energy and levels on r²SCAN+rVV10's orbitals, without self-consistency. There is no vibrational energy, substrate or electrode. The learned potential PET-MAD, with an electrostatic term of ours, relaxed 1000 arrangements of a face on 1 cut of the crystal, with the inside held, and then 69 whole films. It also relaxed 1 start made from the forms that like films take at another thickness or strain, in a smaller cell or in a like compound. With steps from PET-MAD, r²SCAN+rVV10 relaxed 4 structures, and this is the lowest. The others ended +0.04, +1.05 and +1.43 eV from it. One that only DFT keeps may have little or no barrier against leaving its phase. No larger cell was searched, and no other phase unless this film or a like one fell into it. Every atom was free, with no symmetry. The other functionals' values are single points on that structure and on its crystal's. By our own marks, a film keeps its phase if at most a twentieth of its middle layers' bonds break, as few are new, and as vectors they lie within 0.35 Å of the crystal's on average. A bond that moves by over 1.2 Å counts as broken.", "known_errors": ["We have no measured energy for this sort of ending.", "The crystals' ionisation energies in HSE06, one-shot or self-consistent, against 9 from photoemission on oxides and GaN: 7% off on average (our mark is 10%), and 3 are too large in size; the changes between them are 71% off (mark 50%), and 24 of 27 go the right way. This missed our marks.", "A search with twice the effort, from another seed, found a lower form, by over 0.02 J/m², in 3 of 34 films with an ending or moved ions that keep their phase. The largest gain was 0.09 J/m², or 8% of their mean surface energy.", "The records give the forms so found, but a film with no such start may have missed as much.", "With hydrogen on the faces, the levels depend on which of several nearly tied arrangements is lowest. In 33 of our first 94 watered films with several forms, those within 0.1 eV of each other differed by over 0.5 eV in the vacuum's step, and by up to 1.9 eV, or 30% of an ionisation energy.", "In PBEsol, Quantum ESPRESSO's energies for each area differ from VASP's by 1.1% on average, in 82 of our bare films.", "On average over the 319 of our bare ZrO2 films that had both, one-shot HSE06 differs from self-consistent HSE06 by 0.2% in the energy for each area, +0.05 eV (+0.6%) in the ionisation energy and +0.12 eV (+2.4%) in the gap."], "doubts": ["Some of these results are doubtful; see the notes after them."], "thickness_at_the_crystal's_density_nm": 1.53, "r²SCAN+rVV10_phase": "Of the 42 bonds that its middle has as cut, it has broken 6, and it has made 3 new. As vectors they lie 0.58 Å from the crystal's. The coordination there is 6.5. So it has left its phase, as it was cut. Of the compound's crystals that we calculated, each turned and strained to fit, the nearest to its middle is monoclinic (P2₁/c), with the atoms a root-mean-square 0.11 Å off, and the next is non-polar orthorhombic (Pbcn), at 0.33 Å.", "energies": {"about": "The film's energy over that of its crystal and the gases, for the area of its two faces, so it's their mean. The cell takes up 2 NH3 and gives off 2 H2O, as free molecules at 0 K.", "excess_energy_J_per_m2": {"r²SCAN+rVV10": 2.406, "r²SCAN": 2.131, "PBEsol": 2.031, "LDA": 2.34, "one-shot HSE06": 1.939, "HSE06": 1.941, "spread_as_percent_of_the_main_value": 19}, "the_compound's_usual_phase": "monoclinic (P2₁/c)", "the_film's_energy_over_that_phase's_crystal_and_the_gases_meV_per_cation": {"r²SCAN+rVV10": 702.8, "r²SCAN": 641.7, "PBEsol": 616.3, "LDA": 689.8, "one-shot HSE06": 600.7, "HSE06": 601.6}, "its_own_crystal's_part_of_that_meV_per_cation": {"r²SCAN+rVV10": 34.8, "r²SCAN": 50.0, "PBEsol": 52.3, "LDA": 40.1, "one-shot HSE06": 62.4, "HSE06": 62.7}, "coverage": "3.75 × (O replaced by NH) per nm²", "energy_of_the_change_from_the_bare_film_eV": {"for": "each (O replaced by NH)", "r²SCAN+rVV10": 1.139, "r²SCAN": 1.174, "PBEsol": 1.096, "LDA": 1.071, "one-shot HSE06": 1.104, "HSE06": 1.108, "methods_agree_on_the_sign": "yes"}}, "r²SCAN+rVV10_stress": {"about": "The film's stress beyond its crystal's, as the mean of its two faces. It's positive where a face would shrink, and x is along the cell's first axis.", "excess_stress_N_per_m": {"xx": -0.14, "yy": 4.43, "xy": 4.8}}, "r²SCAN+rVV10_polarisation": {"the_crystal's_bound_charge_by_formal_charges": "0.91 e on each face of the cell (55 μC/cm²), positive on the bottom"}, "levels_eV": {"the_top's_vacuum_over_the_bottom's": {"r²SCAN+rVV10": 0.0, "r²SCAN": 0.0, "PBEsol": 0.0, "LDA": 0.0, "HSE06": 0.0}, "about_the_edges": "Against the vacuum beside each face. The film's own edges are its last filled and first empty levels, wherever in the film they lie.", "the_film's_own_edges": {"r²SCAN+rVV10": {"top": {"ionisation_energy": 5.52, "electron_affinity": 2.43}, "bottom": {"ionisation_energy": 5.52, "electron_affinity": 2.43}, "gap": 3.09}, "one-shot HSE06": {"top": {"ionisation_energy": 6.09, "electron_affinity": 2.01}, "bottom": {"ionisation_energy": 6.09, "electron_affinity": 2.02}, "gap": 4.08}, "HSE06": {"top": {"ionisation_energy": 6.06, "electron_affinity": 2.07}, "bottom": {"ionisation_energy": 6.06, "electron_affinity": 2.07}, "gap": 3.99}}}, "r²SCAN+rVV10_structure": {"about": "Coordinations are Hoppe's effective ones, with their weighted bond lengths. An anion's charge is Bader's, with its hydrogens'. A face's anions are those down to 1.2 Å under its outer layer of cations.", "space_group_within_0.05_A": "P-1", "its_cut_leaves_two_like_faces": false, "the_crystal": {"coordination": 6.8, "bond_A": 2.148, "bader_charge_e": 2.68, "anions": ["4 O on 3 cations at 2.12 Å, -1.33 e", "4 O on 4 cations at 2.19 Å, -1.35 e"]}, "layers_of_cations_from_the_top": {"coordination": [4.9, 6.3, 6.5, 6.5, 6.3, 4.9], "bond_A": [2.086, 2.131, 2.136, 2.136, 2.131, 2.086], "bader_charge_e": [2.57, 2.67, 2.67, 2.67, 2.67, 2.57]}, "spacings_between_them_A": [2.643, 2.651, 2.645, 2.651, 2.643], "their_changes_from_the_crystal's_percent": [4.0, 4.3, 4.0, 4.3, 4.0], "each_face's_anions_and_any_foreign_ones_inside": {"top": ["1 NH on 2 cations at 2.13 Å, -1.17 e", "1 O on 2 cations at 2.03 Å, -1.29 e", "1 O on 3 cations at 2.06 Å, -1.29 e", "1 O on 4 cations at 2.24 Å, -1.38 e"], "bottom": ["1 NH on 2 cations at 2.13 Å, -1.17 e", "1 O on 2 cations at 2.03 Å, -1.29 e", "1 O on 3 cations at 2.06 Å, -1.29 e", "1 O on 4 cations at 2.24 Å, -1.38 e"]}, "cell_A": [[5.062, 0.0, 0.0], [0.0, 5.273, 0.0], [0.0, 0.0, 31.6]], "fractional_positions": {"H": "0.7268 0.7806 0.7783; 0.2930 0.2135 0.2217", "N": "0.7072 0.7736 0.7462; 0.3124 0.2213 0.2538", "O": "0.1639 0.2886 0.7328; 0.2215 0.7887 0.6883; 0.6264 0.2413 0.6765; 0.6952 0.7304 0.6615; 0.0884 0.1822 0.6447; 0.1703 0.6820 0.6065; 0.5449 0.2442 0.5896; 0.6334 0.7575 0.5787; 0.0036 0.3196 0.5598; 0.0962 0.8202 0.5239; 0.4637 0.2543 0.5050; 0.5558 0.7410 0.4950; 0.9233 0.1751 0.4760; 0.0163 0.6757 0.4402; 0.3863 0.2380 0.4213; 0.4749 0.7512 0.4104; 0.8494 0.3135 0.3934; 0.9309 0.8132 0.3553; 0.3240 0.2650 0.3385; 0.3928 0.7540 0.3235; 0.7976 0.2068 0.3117; 0.8556 0.7067 0.2672", "Zr": "0.4561 0.5309 0.7127; 0.9320 0.0264 0.7061; 0.4099 0.9535 0.6312; 0.8520 0.4538 0.6203; 0.3319 0.5427 0.5478; 0.7687 0.0417 0.5359; 0.2510 0.9539 0.4642; 0.6877 0.4529 0.4521; 0.1676 0.5419 0.3797; 0.6096 0.0423 0.3688; 0.0873 0.9691 0.2939; 0.5632 0.4647 0.2873"}}, "notes_on_the_results": {"doubts": ["This film has left the phase that it was cut from, so its values are those of what it became, and its energy for each area isn't that phase's surface energy. ", "The bare film leaves this phase, so the energy of the change from it includes that, and is only rough. "]}, "run_times": ["a crystal's r²SCAN+rVV10 relaxation in VASP, with steps from PET-MAD, 10 runs (12 to 24 atoms): 274 to 1,537 s each on 16 vCPUs (AMD EPYC, Intel Xeon).", "a search of the faces with the learned potential PET-MAD, 5 runs (36 to 38 atoms): 276 to 636 s each on 16 vCPUs (AMD EPYC, Intel Xeon).", "a film's r²SCAN+rVV10 relaxation in VASP, with steps from PET-MAD, 19 runs (36 to 38 atoms): 407 to 2,523 s each on 16 vCPUs (AMD EPYC, Intel Xeon).", "relaxations with the learned potential PET-MAD, 3 runs (36 to 38 atoms): 40 to 82 s each on 8 vCPUs (AMD EPYC).", "a film's single points in VASP, in r²SCAN+rVV10, r²SCAN, PBEsol and the LDA, with Bader's charges by critic2, 2 runs (36 to 38 atoms): 558 to 626 s each on 16 vCPUs (AMD EPYC, Intel Xeon).", "a film's one-shot HSE06 single point in VASP, after one in r²SCAN+rVV10, 2 runs (36 to 38 atoms): 338 to 393 s each on 16 vCPUs (AMD EPYC, Intel Xeon).", "a film's HSE06 single point in VASP, after one in r²SCAN+rVV10, 2 runs (36 to 38 atoms): 1,813 to 2,272 s each on 32 vCPUs (AMD EPYC).", "a crystal's single points in VASP, in r²SCAN+rVV10, r²SCAN, PBEsol and the LDA, with Bader's charges by critic2 (12 atoms): 222 s on 8 vCPUs (AMD EPYC).", "a crystal's one-shot HSE06 single point in VASP, after one in r²SCAN+rVV10, 3 runs (12 atoms): 152 to 197 s each on 8 vCPUs (AMD EPYC).", "a crystal's HSE06 single point in VASP, after one in r²SCAN+rVV10 (12 atoms): 718 s on 16 vCPUs (AMD EPYC).", "a crystal's single points in VASP, in r²SCAN+rVV10, r²SCAN, PBEsol and the LDA, with Bader's charges by critic2, 2 runs (12 atoms): 179 to 240 s each on 16 vCPUs (AMD EPYC).", "a crystal's HSE06 single point in VASP, after one in r²SCAN+rVV10, 2 runs (12 atoms): 1,148 to 1,197 s each on 32 vCPUs (AMD EPYC).", "a crystal's r²SCAN+rVV10 relaxation in VASP, with steps from PET-MAD, 2 runs (12 atoms): 330 to 446 s each on 8 vCPUs (Intel Xeon).", "a molecule's r²SCAN+rVV10 relaxation in VASP, and its single points in the other functionals, 2 runs (3 to 4 atoms): 344 to 457 s each on 16 vCPUs (AMD EPYC, Intel Xeon)."]}